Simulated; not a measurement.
{"property": "hyperfine couplings of a paramagnetic defect, as ESR and ENDOR would see them", "host": "α-quartz SiO₂", "formula": "SiO2", "defect": "B on a site of Si next to N on a site of O", "symbol": "B_Si–N_O", "charge": 0, "spin_S": "1", "method": "Every coupling is calculated by DFT, and not measured, in the plane-wave PAW program VASP 6.6.1 (a patched build), with the tensors as in Szász, Hornos, Marsman and Gali (Phys. Rev. B 88, 075202). Each is under its method's name: the screened hybrid HSE06; DD-PBE0, an unscreened hybrid with a share of 1/ε∞ = 0.417 of exact exchange (with ε∞ from r²SCAN in our DFT code); the meta-GGA r²SCAN; or the GGA PBEsol. With less exact exchange a trapped carrier tends to spread further. The cell has 144 sites, on r²SCAN's lattice from our DFT code, with the Γ point alone, a cutoff of 400 eV and the PAW files B, N, O and Si_GW. The starting structure and the spin came from an earlier search over sites, shapes and spins, in r²SCAN and HSE06 in our DFT code. HSE06 relaxed it at that spin, aiming at forces under 0.05 eV/Å. Each method was then made self-consistent at that one structure and spin, from HSE06's orbitals. The contact term includes VASP's perturbative term for the core's polarisation at B, N and O, which VASP finds with a GGA's potential in every method. It leaves out the frozen core's polarisation at Si. The calculation is scalar-relativistic, with no spin–orbit coupling, and so has no g shift and no orbital term. It has no vibrations either. Nuclear spins, moments and abundances are from EasySpin's table, after Stone (IAEA INDC(NDS)-0658 and 0650).", "lab_check": "For nuclei other than transition-metal guests' own, the method passed its check against 73 measured couplings of 45 centres: HSE06's median error in a coupling's size was 7%, with 65 within 30%. DD-PBE0's was 7%, r²SCAN's 10% and PBEsol's 19%. HSE06's median error in 16 measured quadrupole couplings' sizes was 8%, and 58 of 71 centres had the point group of their source's model. Signs weren't checked, and many of the measured values were read from abstracts or from others' tables. Another 8 measured centres have no finished calculation.", "known_error": "In tests in HSE06 on a few centres, the largest coupling of the atom with the most spin changed by up to 7% in a cell twice as large (5 centres, in SiC, AlN, Si₃N₄ and HfO₂), by up to 3% with a higher cutoff and finer grids (9 centres), and by under 1% when relaxed further (10). In the first two of those tests, weaker couplings changed by up to 11% and 6%. All of those were at the Γ point. For five more centres in smaller cells of InGaZnO₄, In₂O₃ and ZnO, three of them at a mean-value point, the higher cutoff and finer grids changed none by over 4%. In narrower gaps the spin reaches further, and the errors are larger: for Se⁺ in Si, in PBEsol, 512 sites on a mesh changed the nearest Si's coupling by about 20%, and a weaker one by over a factor of two. Each PAW file was tested on a few small radicals or free ions, against all-electron X2C in PySCF in the same functional, with the coupling's operator by our own code. Each isotope below has VASP's error in a for the worst test with s-like spin, and for the worst with pure p or d spin, whose a comes from polarisation alone, where there was such a test. Those errors are percentages of the all-electron HSE06 value, and a positive one lies on the side away from zero. With p or d spin, much of r²SCAN's and PBEsol's difference from HSE06 in a is this error in the core's treatment, so b and the atoms' spins compare the functionals more fairly. The field gradients weren't tested in that way. Quadrupole couplings of B, Zn, Ga, Ge and In may be somewhat off. Searching 61 defects again, with three times the random moves, found a lower state at 7 of their 183 stable charges (4%).", "definitions": "Couplings are for H = S·A·I, with the state's whole spin S, and include the sign of the isotope's magnetic moment. The isotropic part a is the contact term. The axial part b is half of the dipolar principal value of largest size, so an axial tensor has a + 2b along its axis and a − b across it. At g = 2, 28.0 MHz splits a line by 1 mT. Vzz is the electric field gradient's principal value of largest size, and η is |Vxx − Vyy|/|Vzz|. In the methods other than HSE06, b and Vzz are from the principal values whose axes lie nearest to HSE06's. An atom's spin is the net spin, in electrons, of all the space that is nearer to it than to any other atom, so a vacancy's is shared among its neighbours. The parts by angular momentum are those within its PAW sphere, which misses much of a diffuse orbital and can take in some of a neighbour's. Places are in Å from the defect's middle. They and the axes are in the Cartesian frame of the primitive cell below. A small v is a vacancy.", "notes": ["Another state, with S = 0, was relaxed too, and in HSE06 lies 0.05 eV above this one, which is too close to tell which is the ground state.", "DD-PBE0 gathers the spin more tightly, and has a force of 0.4 eV/Å at this structure. In a host that screens so weakly HSE06 can still spread a hole too far."], "structure_in_HSE06": {"in_words": "One B lies on a 4-fold site of Si, with 3 O at 1.42 to 1.43 Å and 1 N at 1.63 Å. One N lies on a 2-fold site of O, with 1 B at 1.63 Å and 1 Si at 1.78 Å. Those two atoms are 1.63 Å apart.", "atoms_as_element_x_y_z_spin": ["B 0.57 0.21 -0.55 -0.02", "N -0.57 -0.21 0.55 1.75", "O 1.78 0.39 0.17 0.03", "O 0.53 -0.81 -1.53 0.03", "O 0.00 1.45 -0.99 0.10", "Si -2.12 -0.02 1.42 0.01"]}, "spin_on_all_atoms_by_element": {"HSE06": {"B": -0.02, "N": 1.75, "O": 0.25, "Si": 0.02}, "DD-PBE0": {"B": -0.02, "N": 1.81, "O": 0.2, "Si": 0.01}, "r²SCAN": {"B": -0.02, "N": 1.7, "O": 0.31, "Si": 0.01}, "PBEsol": {"B": -0.01, "N": 1.59, "O": 0.39, "Si": 0.03}}, "isotopes": {"¹⁴N": {"I": "1", "γ/2π_MHz/T": 3.078, "Q_barn": 0.02044, "natural_abundance_percent": 99.632, "tests_on_radicals": {"with s-like spin": {"all_electron_a_in_HSE06_MHz": 127, "VASP's_error_percent": {"HSE06": 2, "r²SCAN": 13, "PBEsol": 5}}, "with pure p spin": {"all_electron_a_in_HSE06_MHz": 26.2, "VASP's_error_percent": {"HSE06": 6, "r²SCAN": 67, "PBEsol": 22}}, "VASP's_error_in_b_in_HSE06_percent": 3}}, "¹¹B": {"I": "3/2", "γ/2π_MHz/T": 13.663, "Q_barn": 0.04059, "natural_abundance_percent": 80.1, "tests_on_radicals": {"with s-like spin": {"all_electron_a_in_HSE06_MHz": 375, "VASP's_error_percent": {"HSE06": 1, "r²SCAN": 2, "PBEsol": 4}}, "with pure p spin": {"all_electron_a_in_HSE06_MHz": -22.0, "VASP's_error_percent": {"HSE06": 99, "r²SCAN": -81, "PBEsol": 5}}, "VASP's_error_in_b_in_HSE06_percent": 2}}, "¹⁷O": {"I": "5/2", "γ/2π_MHz/T": -5.774, "Q_barn": -0.0256, "natural_abundance_percent": 0.038, "tests_on_radicals": {"with s-like spin": {"all_electron_a_in_HSE06_MHz": -275, "VASP's_error_percent": {"HSE06": 3, "r²SCAN": 15, "PBEsol": 6}}, "with pure p spin": {"all_electron_a_in_HSE06_MHz": -58.8, "VASP's_error_percent": {"HSE06": 5, "r²SCAN": 69, "PBEsol": 19}}, "VASP's_error_in_b_in_HSE06_percent": 2}}, "²⁹Si": {"I": "1/2", "γ/2π_MHz/T": -8.465, "natural_abundance_percent": 4.6832, "tests_on_radicals": {"with s-like spin": {"all_electron_a_in_HSE06_MHz": -416, "VASP's_error_percent": {"HSE06": 1, "r²SCAN": -5, "PBEsol": 2}}, "with pure p spin": {"all_electron_a_in_HSE06_MHz": -145, "VASP's_error_percent": {"HSE06": 3, "r²SCAN": -15, "PBEsol": 8}}, "VASP's_error_in_b_in_HSE06_percent": -1}}}, "about_the_shells": "No symmetry was imposed on the runs. The approximate point group has those of the crystal's operations that keep the nearby atoms within 0.07 Å (0.2 Å in a flexible network, if its bonds match), and the main spins and their couplings within 15%, in HSE06 or on a mesh if one was run. Spins and tensors are averaged over it, since the supercell and its k-point often have less symmetry than the defect. Where they split like nuclei by more than that, the group found is too low. A shell is the nuclei of one element that lie about as far from the defect's middle and whose principal values match within about 5% of the largest, by symmetry or by chance. Its values are their mean, and its place, neighbours and axis are those of one of them. Only the defect's own atoms, those with the most spin and the most strongly coupled are given, and none that lies nearly as close to the defect's image in the next cell. The values are for one frozen structure, whose spin can be gathered on fewer atoms than ESR finds. A real centre that hops or tunnels between like distortions shows their average, and one on another of the host's sites may differ.", "approximate_point_group": "C1", "shells": [{"nucleus": "¹⁴N", "count": 1, "role": "the defect's own and the one with the most spin in HSE06", "place_Å": "-0.57 -0.21 0.55", "neighbours": "1 B at 1.63 Å and 1 Si at 1.78 Å", "spin_on_each_atom": {"HSE06": 1.746, "DD-PBE0": 1.806, "r²SCAN": 1.702, "PBEsol": 1.595}, "spin_in_its_sphere_in_HSE06": {"s": 0.04, "p": 1.146}, "isotropic_a_MHz": {"HSE06": 24.8, "DD-PBE0": 30.3, "r²SCAN": 49.6, "PBEsol": 18.2}, "core's_part_of_a_in_HSE06_MHz": -43.2, "axial_b_MHz": {"HSE06": -21.9, "DD-PBE0": -22.4, "r²SCAN": -21.4, "PBEsol": -19.6}, "principal_values_in_HSE06_MHz": [47.6, 45.7, -18.9], "axis_of_b_in_HSE06": "0.82 0.03 -0.57", "quadrupole_coupling_eQVzz/h_MHz": {"HSE06": -4.24, "DD-PBE0": -4.47, "r²SCAN": -4.06, "PBEsol": -3.53}, "η_in_HSE06": 0.05}, {"nucleus": "¹¹B", "count": 1, "role": "the defect's own", "place_Å": "0.57 0.21 -0.55", "from_the_nearest_atom_with_the_most_spin_Å": 1.63, "neighbours": "3 O at 1.42 to 1.43 Å and 1 N at 1.63 Å", "spin_on_each_atom": {"HSE06": -0.016, "DD-PBE0": -0.017, "r²SCAN": -0.023, "PBEsol": -0.013}, "spin_in_its_sphere_in_HSE06": {"s": -0.006, "p": -0.02}, "isotropic_a_MHz": {"HSE06": -11.8, "DD-PBE0": -12.7, "r²SCAN": -14.6, "PBEsol": -10.6}, "core's_part_of_a_in_HSE06_MHz": 1.43, "axial_b_MHz": {"HSE06": 2.61, "DD-PBE0": 2.71, "r²SCAN": 2.26, "PBEsol": 2.3}, "principal_values_in_HSE06_MHz": [-14.6, -14.3, -6.61], "axis_of_b_in_HSE06": "0.72 0.22 -0.66", "quadrupole_coupling_eQVzz/h_MHz": {"HSE06": 1.4, "DD-PBE0": 1.52, "r²SCAN": 1.32, "PBEsol": 1.11}, "η_in_HSE06": 0.07}, {"nucleus": "¹⁷O", "count": 1, "place_Å": "0.00 1.45 -0.99", "from_the_nearest_atom_with_the_most_spin_Å": 2.34, "neighbours": "1 B at 1.43 Å and 1 Si at 1.61 Å", "spin_on_each_atom": {"HSE06": 0.103, "DD-PBE0": 0.081, "r²SCAN": 0.123, "PBEsol": 0.146}, "spin_in_its_sphere_in_HSE06": {"s": 0.004, "p": 0.09}, "isotropic_a_MHz": {"HSE06": -14.8, "DD-PBE0": -15.9, "r²SCAN": -17.2, "PBEsol": -11.8}, "core's_part_of_a_in_HSE06_MHz": 7.47, "axial_b_MHz": {"HSE06": -8.72, "DD-PBE0": -7.09, "r²SCAN": -10.2, "PBEsol": -11.3}, "principal_values_in_HSE06_MHz": [-32.3, -6.7, -5.49], "axis_of_b_in_HSE06": "-0.61 -0.46 0.65", "quadrupole_coupling_eQVzz/h_MHz": {"HSE06": -5.9, "DD-PBE0": -6.17, "r²SCAN": -5.48, "PBEsol": -5.24}, "η_in_HSE06": 0.23}, {"nucleus": "²⁹Si", "count": 1, "place_Å": "-2.12 -0.02 1.42", "from_the_nearest_atom_with_the_most_spin_Å": 1.78, "neighbours": "3 O at 1.59 to 1.60 Å and 1 N at 1.78 Å", "spin_on_each_atom": {"HSE06": 0.013, "DD-PBE0": 0.011, "r²SCAN": 0.006, "PBEsol": 0.016}, "spin_in_its_sphere_in_HSE06": {"s": -0.006, "p": -0.01, "d": 0.008}, "isotropic_a_MHz": {"HSE06": 25.5, "DD-PBE0": 28.0, "r²SCAN": 28.6, "PBEsol": 23.3}, "axial_b_MHz": {"HSE06": -0.8, "DD-PBE0": -0.78, "r²SCAN": -0.7, "PBEsol": -0.8}, "principal_values_in_HSE06_MHz": [26.4, 26.1, 23.9], "axis_of_b_in_HSE06": "-0.59 -0.43 0.69"}, {"nucleus": "¹⁷O", "count": 1, "place_Å": "-3.10 0.47 0.26", "from_the_nearest_atom_with_the_most_spin_Å": 2.63, "neighbours": "2 Si at 1.59 to 1.62 Å", "spin_on_each_atom": {"HSE06": 0.029, "DD-PBE0": 0.025, "r²SCAN": 0.034, "PBEsol": 0.04}, "spin_in_its_sphere_in_HSE06": {"s": 0.002, "p": 0.025}, "isotropic_a_MHz": {"HSE06": -7.19, "DD-PBE0": -7.35, "r²SCAN": -8.06, "PBEsol": -6.82}, "core's_part_of_a_in_HSE06_MHz": 1.98, "axial_b_MHz": {"HSE06": -2.4, "DD-PBE0": -2.15, "r²SCAN": -2.77, "PBEsol": -2.93}, "principal_values_in_HSE06_MHz": [-12.0, -5.25, -4.33], "axis_of_b_in_HSE06": "0.90 -0.30 -0.31", "quadrupole_coupling_eQVzz/h_MHz": {"HSE06": -5.24, "DD-PBE0": -5.39, "r²SCAN": -4.94, "PBEsol": -4.85}, "η_in_HSE06": 0.14}, {"nucleus": "¹⁷O", "count": 1, "place_Å": "0.53 -0.81 -1.53", "from_the_nearest_atom_with_the_most_spin_Å": 2.43, "neighbours": "1 B at 1.42 Å and 1 Si at 1.60 Å", "spin_on_each_atom": {"HSE06": 0.031, "DD-PBE0": 0.023, "r²SCAN": 0.039, "PBEsol": 0.055}, "spin_in_its_sphere_in_HSE06": {"s": 0.002, "p": 0.027}, "isotropic_a_MHz": {"HSE06": -5.12, "DD-PBE0": -5.15, "r²SCAN": -5.54, "PBEsol": -4.6}, "core's_part_of_a_in_HSE06_MHz": 2.21, "axial_b_MHz": {"HSE06": -2.79, "DD-PBE0": -2.23, "r²SCAN": -3.44, "PBEsol": -4.36}, "principal_values_in_HSE06_MHz": [-10.7, -2.45, -2.22], "axis_of_b_in_HSE06": "-0.67 -0.20 0.72", "quadrupole_coupling_eQVzz/h_MHz": {"HSE06": -6.16, "DD-PBE0": -6.32, "r²SCAN": -5.8, "PBEsol": -5.62}, "η_in_HSE06": 0.12}, {"nucleus": "¹⁷O", "count": 1, "place_Å": "1.78 0.39 0.17", "from_the_nearest_atom_with_the_most_spin_Å": 2.45, "neighbours": "1 B at 1.42 Å and 1 Si at 1.59 Å", "spin_on_each_atom": {"HSE06": 0.033, "DD-PBE0": 0.025, "r²SCAN": 0.042, "PBEsol": 0.057}, "spin_in_its_sphere_in_HSE06": {"s": 0.001, "p": 0.03}, "isotropic_a_MHz": {"HSE06": -0.79, "DD-PBE0": -1.31, "r²SCAN": -1.08, "PBEsol": 0.14}, "core's_part_of_a_in_HSE06_MHz": 2.55, "axial_b_MHz": {"HSE06": -3.04, "DD-PBE0": -2.46, "r²SCAN": -3.67, "PBEsol": -4.46}, "principal_values_in_HSE06_MHz": [-6.86, 2.5, 2.01], "axis_of_b_in_HSE06": "0.83 0.12 -0.55", "quadrupole_coupling_eQVzz/h_MHz": {"HSE06": -6.39, "DD-PBE0": -6.55, "r²SCAN": -6.05, "PBEsol": -5.89}, "η_in_HSE06": 0.28}, {"nucleus": "¹⁷O", "count": 1, "place_Å": "-1.90 1.07 2.55", "from_the_nearest_atom_with_the_most_spin_Å": 2.73, "neighbours": "2 Si at 1.59 to 1.62 Å", "spin_on_each_atom": {"HSE06": 0.028, "DD-PBE0": 0.023, "r²SCAN": 0.033, "PBEsol": 0.039}, "spin_in_its_sphere_in_HSE06": {"p": 0.025}, "isotropic_a_MHz": {"HSE06": -0.85, "DD-PBE0": -1.28, "r²SCAN": -1.33, "PBEsol": 0.02}, "core's_part_of_a_in_HSE06_MHz": 2.14, "axial_b_MHz": {"HSE06": -2.43, "DD-PBE0": -2.15, "r²SCAN": -2.8, "PBEsol": -2.93}, "principal_values_in_HSE06_MHz": [-5.7, 2.06, 1.08], "axis_of_b_in_HSE06": "0.73 -0.26 -0.63", "quadrupole_coupling_eQVzz/h_MHz": {"HSE06": -5.4, "DD-PBE0": -5.53, "r²SCAN": -5.11, "PBEsol": -5.06}, "η_in_HSE06": 0.28}], "zero_field_splitting": {"about": "It's for H = D(Sz² − S(S+1)/3) + E(Sx² − Sy²), and has only the electrons' magnetic dipole interaction, in one spin-polarised determinant. That leaves out spin–orbit coupling, which matters beside heavier atoms, or where two spins share one atom or a diatomic. It isn't corrected for spin contamination, which can change it by tens of per cent. A D or an E under about 150 MHz can be wholly the supercell's, and where E is near D/3, D's sign means little. Unless symmetry makes it zero, a small E beside a large D is rough, and is given only as a bound. It missed its check against 8 measured centres in diamond, SiC and h-BN: HSE06's median error in D's size was 42%, with 6 too large, and PBEsol's was 23%.", "D_MHz": {"HSE06": 49081, "DD-PBE0": 52716, "r²SCAN": 48650, "PBEsol": 39265}, "size_of_E_MHz": {"HSE06": "under 480", "DD-PBE0": "under 520", "r²SCAN": "under 520", "PBEsol": "under 330"}, "axis_in_HSE06": "0.82 0.03 -0.57"}, "agreement_between_methods": {"about": "Each is against HSE06. The overlap is 1 − Σ|s − s′|/Σ(|s| + |s′|) over all atoms, and is 1 where their spins are the same. The counts and the mean are over the shells above that have a principal value of 5 MHz or more in HSE06, and the mean is of the changes' sizes, in the principal value whose axis lies nearest to that of HSE06's largest.", "DD-PBE0": {"overlap_of_the_atoms'_spins": 0.97, "shells_with_the_same_sign_of_a": "8 of 8", "same_strongest_shell": true, "mean_change_in_the_largest_principal_value_percent": 7}, "r²SCAN": {"overlap_of_the_atoms'_spins": 0.97, "shells_with_the_same_sign_of_a": "8 of 8", "same_strongest_shell": true, "mean_change_in_the_largest_principal_value_percent": 21}, "PBEsol": {"overlap_of_the_atoms'_spins": 0.93, "shells_with_the_same_sign_of_a": "6 of 8", "same_strongest_shell": true, "mean_change_in_the_largest_principal_value_percent": 13}}, "host_crystal": {"space_group": "P3_221", "primitive_cell_Å": ["4.9192 0.0000 0.0000", "-2.4596 4.2602 0.0000", "0.0000 0.0000 5.4160"], "supercell_matrix": [[-2, 1, 0], [-2, -3, 0], [2, 1, 2]], "nearest_image_Å": 13}, "run_times": ["a rough start in PBEsol or PBEsol+U, an HSE06 relaxation, and the couplings in HSE06 and then in the three other methods, in VASP (144 atoms): 3,923 s on 16 vCPUs (AMD EPYC).", "a rough start in PBEsol or PBEsol+U and an HSE06 relaxation of the other state, in VASP (144 atoms): 2,371 s on 16 vCPUs (AMD EPYC)."]}